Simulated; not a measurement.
{"formula": "Hf3Sn", "space_group": "I4/mmm", "property": "electric field gradients and quadrupole couplings", "method": {"name": "r²SCAN", "program": "dft", "known_error": "In our tests on 74 crystals, 83 quadrupole couplings of various elements lay typically 10% from the measured ones, and within 25% four times in five, though small ones can be far off."}, "notes": ["The gradients are for atoms at rest. Vzz is the tensor's principal value of largest size. A coupling is the size of eQVzz/h, for the isotope's tabulated quadrupole moment Q (Stone, IAEA, INDC(NDS)-0833, 2021). A site's number counts its element's sites in the structure's order.", "Spin–orbit coupling is left out, which can move the gradients at and beside Hf and Sn. In our tests it moved some heavy elements' by next to nothing, and Bi's in Bi₂Se₃ by over half."], "caution": "Some of these results are doubtful; see the notes after them.", "structure": {"cell": {"a": 4.302, "c": 9.406}, "sites": [["Hf", "2a", 0, 0, 0], ["Hf", "4d", 0, 0.5, 0.25], ["Sn", "2b", 0, 0, 0.5]], "relaxed_in": "r²SCAN", "starting_structure": "a calculated one from the Materials Project"}, "values": {"sites": {"Hf1": {"Vzz_1e21_V_per_m2": -47.1, "asymmetry": 0.0, "Vzz_axis": "along c", "isotope": "177Hf", "quadrupole_coupling_size_MHz": 3842, "highest_NQR_line_MHz": 823}, "Hf2": {"Vzz_1e21_V_per_m2": 7.71, "asymmetry": 0.0, "Vzz_axis": "along c", "isotope": "177Hf", "quadrupole_coupling_size_MHz": 629, "highest_NQR_line_MHz": 135}, "Sn": {"Vzz_1e21_V_per_m2": 1.69, "asymmetry": 0.0}}}, "ground_state": {"method": "r²SCAN", "program": "dft", "energy_above_hull_meV_per_atom": 14, "magnetic_order": "none"}, "notes_on_the_results": {"notes": ["At Sn, a coarser mesh of k-points may change the gradient by up to a quarter, or by 0.04 × 10²¹ V/m² where it is small."]}, "run_times": {"this_property": ["r²SCAN single point with electric field gradients (4 atoms, 12,348 k-points): 25 s on 16 vCPUs (AMD EPYC).", "r²SCAN single point with electric field gradients (4 atoms, 4,800 k-points): 38 s on 4 vCPUs (AMD EPYC).", "Together these used 9.2 vCPU-minutes."]}}